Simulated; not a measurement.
{"formula": "NaLaW2O8", "space_group": "I-4", "property": "relaxed structure and formation energy", "method": {"name": "r²SCAN", "program": "dft", "known_error": "On oxides and halides in our tests, it missed measured formation enthalpies by 0.07 eV per atom and volumes by 1% on average. Its competing phases and elements may have used any of our builds. Put on one zero, their energies agreed within 0.13 meV per atom in nine of ten, but about one magnetic run in fifty ended in another state."}, "notes": ["A learned potential took the relaxation's first steps, and DFT finished it. No distortion of lower symmetry was looked for, except any that an order of spins or orbitals brings, so the crystal may be unstable against one.", "The values with spin–orbit coupling rest on a further run, with no atom moved. All the others leave it out.", "The hull is built from a list of measured and predicted phases of these elements, in the same method. Most of those were relaxed by a learned potential and then loosely by DFT, which in a few left the potential's cell as it was.", "In our tests the cohesive energies of 22 transition metals missed by 0.4 eV per atom on average, and a compound carries its elements' errors in proportion.", "A label such as W1 counts that element's sites, in the structure's order.", "The formation energy is relative to bcc Na, double hcp La, bcc W and O₂ molecules.", "Our list of phases has no other structure of this formula, so none was compared.", "The relaxed crystal is itself among the listed phases, one from the Materials Project.", "In a wide-gap oxide of Ti, V, Nb, Ta, Mo or W, the gap in r²SCAN is typically 0 to 15% below the measured edge of absorption, by our tests."], "structure": {"cell": {"a": 5.362, "c": 11.568}, "sites": [["Na", "2a", 0, 0, 0], ["La", "2c", 0, 0.5, 0.25], ["W", "2b", 0, 0, 0.5], ["W", "2d", 0, 0.5, 0.75], ["O", "8g", 0.1449, 0.2344, 0.4132], ["O", "8g", 0.1498, 0.7375, 0.8333]], "relaxed_in": "r²SCAN", "before_relaxation": {"source": "a calculated one from the Materials Project", "space_group": "I-4", "cell": {"a": 5.363, "c": 11.536}, "sites": [["Na", "2a", 0, 0, 0], ["La", "2c", 0, 0.5, 0.25], ["W", "2b", 0, 0, 0.5], ["W", "2d", 0, 0.5, 0.75], ["O", "8g", 0.1467, 0.2353, 0.4127], ["O", "8g", 0.1515, 0.7381, 0.8341]]}}, "values": {"formation_energy_eV_per_atom": -2.75, "energy_above_hull_meV_per_atom": 0, "cohesive_energy_eV_per_atom": 6.39, "band_gap_eV": 4.63, "gap_is_direct": false, "least_direct_gap_eV": 4.69, "density_g_per_cm3": 6.57, "volume_Å3_per_atom": 13.86, "magnetic_order": "none", "formation_energy_with_spin_orbit_eV_per_atom": -2.741, "band_gap_with_spin_orbit_eV": 4.58, "least_direct_gap_with_spin_orbit_eV": 4.66, "dimensions_of_bonding": 3, "is_polar": false, "nearest_neighbours_Å": {"W–O": 1.79, "La–O": 2.49, "Na–O": 2.52}, "neighbours": {"Na": "8 O (4 at 2.52 and 4 at 2.58 Å) [NaO₈ triangular dodecahedron]", "La": "8 O (4 at 2.49 and 4 at 2.54 Å) [LaO₈ triangular dodecahedron]", "W1": "4 O at 1.79 Å [WO₄ tetrahedron]", "W2": "4 O at 1.79 Å [WO₄ tetrahedron, angles 107 to 115°]", "O1": "1 W at 1.79 Å, 1 La at 2.49 Å and 1 Na at 2.58 Å", "O2": "1 W at 1.79 Å, 1 Na at 2.52 Å and 1 La at 2.54 Å"}, "shortest_distances_of_other_pairs_Å": {"Na–W": 3.79, "La–W": 3.79, "Na–La": 3.94, "W–W": 3.94}, "lowest_mixture_of_other_formulas": [{"formula": "La2W3O12", "space_group": "C2/c", "share_of_atoms": 0.567, "formation_energy_eV_per_atom": -2.867, "structure_is_from": "the Materials Project"}, {"formula": "Na5LaW4O16", "space_group": "I4_1/a", "share_of_atoms": 0.433, "formation_energy_eV_per_atom": -2.52, "structure_is_from": "the Materials Project"}], "energy_above_that_mixture_meV_per_atom": -33}, "measured": ["Measured on NaLa(WO4)2 (I41/a): optical gap 4.07 eV (powder, UV absorption spectroscopy)."], "notes_on_the_results": {"notes": ["Through its 8 O, Na shares edges with 4 La, and corners with 8 W. Through its 8 O, La shares edges with 4 Na, and corners with 8 W. Through its 4 O, each W shares corners with 4 Na and 4 La.", "No moments survive from a start with parallel spins.", "The band gap is indirect, from Γ to the zone-boundary point k = (0, 0, 1). The least direct gap lies at the zone-boundary point k = (0, 0, 1). Here k is in the reciprocal axes of the conventional cell."]}, "run_times": {"relaxation_and_ground_state": ["The learned potential PET-MAD, first guess at the structure, which DFT may not use (12 atoms): 13 s on 4 vCPUs (AMD EPYC).", "r²SCAN single point, 3 runs (12 atoms): from 9 s (32 k-points) to 19 s (75 k-points, spin-polarised) on 4 vCPUs, summing to 39 s.", "r²SCAN relaxation (12 atoms, 75 k-points, 5 steps): 14 s on 4 vCPUs (Intel Xeon 6975P-C).", "r²SCAN single point with band energies, 2 runs (12 atoms, 75 k-points): 7 s (bands at 6 k-points) and 28 s (bands at 81 k-points) on 4 vCPUs (Intel Xeon).", "r²SCAN+SOC single point with band energies (12 atoms, 32 k-points, bands at 10 k-points): 22 s on 4 vCPUs (Intel Xeon 6975P-C).", "Together these used 8.2 vCPU-minutes."]}}